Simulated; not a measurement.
{"series": "The residual resistivity of Mo3Si (A15) with defects, about 6 for each 100 of all the crystal's sites", "what_changes": "the defect", "about": "These values are gathered from the members' own records, and the series may have further members that aren't given here. A pair of members is compared in the methods that have both. The methods disagree on it if two put it in opposite orders, each by more than any stated margin, and it's otherwise too close to tell if one is within that margin. Signs are counted likewise. A percentage is null where the mean size is within the margin. Agreement between methods doesn't show that they're right.", "quantities": [{"quantity": "the residual resistivity, in µΩ·cm", "methods_and_checks": [{"for": ["C on sites of Mo", "Cl on sites of Mo", "F on sites of Mo", "Mo on sites of Si", "Si on sites of Mo", "vacancies on sites of Mo", "vacancies on sites of Si"], "about": "The Kubo–Greenwood formula on plane-wave DFT in VASP, with our own extrapolation from an added scattering rate η to none, in three random supercells of about 200 sites, with their atoms at rest after relaxations by a learned potential and then PBEsol. The cells' scatter leaves a value unsure by several per cent or more, in all the methods alike, so close members' order is unsure. We didn't calculate whether a crystal would hold so much disorder. We compared about 680 of our results with about 3 defects for each 100 sites, in PBEsol, with the dilute limit by another method and program, which they needn't match exactly. In hosts with ample carriers, about 530 defects with no spin gave a median of 0.99 times that limit, with four fifths between 0.78 and 1.22 times, and all between 0.3 and 2.5. Another 70 weak scatterers, whose limit is under 5 µΩ·cm, gave 0.8 to 2.3 times, and 34 that were run with spin 0.2 to 1.9. In semimetals and other hosts with few carriers, 46 gave 0.1 to 3.3 times. That leaves out the cases that we call unresolved and ten whose guests lay in another place, and no larger amount was compared. The functionals share these errors, so their spread is no bound on them. This method narrowly passed its lab check on crystals. r²SCAN (or PBEsol, for three with moments) was off by a factor of 1.32 on average, where our limit for passing is 1.35, against the measured residual resistivities of 21 crystals with 2 to 26% of vacancies or solutes. It gave 0.6 to 1.3 times the measured value, but 3.5 times for one nitride whose perfect crystal is unstable. It put in the right order all ten pairs that differ only in amount, and whose measured values differ by over 20%. None had interstitials or exchanged atoms, and none was of NiAl, TiN, Ru, Mo, Rh or Ir."}, {"for": ["N between the sites", "O between the sites"], "about": "The Kubo–Greenwood formula on plane-wave DFT in VASP, with our own extrapolation from an added scattering rate η to none, in three random supercells of about 200 sites, with their atoms at rest after relaxations by a learned potential and then PBEsol. That potential alone chose the place between the sites. The cells' scatter leaves a value unsure by several per cent or more, in all the methods alike, so close members' order is unsure. We didn't calculate whether a crystal would hold so much disorder. We compared about 680 of our results with about 3 defects for each 100 sites, in PBEsol, with the dilute limit by another method and program, which they needn't match exactly. In hosts with ample carriers, about 530 defects with no spin gave a median of 0.99 times that limit, with four fifths between 0.78 and 1.22 times, and all between 0.3 and 2.5. Another 70 weak scatterers, whose limit is under 5 µΩ·cm, gave 0.8 to 2.3 times, and 34 that were run with spin 0.2 to 1.9. In semimetals and other hosts with few carriers, 46 gave 0.1 to 3.3 times. That leaves out the cases that we call unresolved and ten whose guests lay in another place, and no larger amount was compared. The functionals share these errors, so their spread is no bound on them. This method narrowly passed its lab check on crystals. r²SCAN (or PBEsol, for three with moments) was off by a factor of 1.32 on average, where our limit for passing is 1.35, against the measured residual resistivities of 21 crystals with 2 to 26% of vacancies or solutes. It gave 0.6 to 1.3 times the measured value, but 3.5 times for one nitride whose perfect crystal is unstable. It put in the right order all ten pairs that differ only in amount, and whose measured values differ by over 20%. None had interstitials or exchanged atoms, and none was of NiAl, TiN, Ru, Mo, Rh or Ir."}], "members": [{"member": "C on sites of Mo", "note": "In the relaxation up to 12 of a cell's atoms on sites moved by over 0.6 Å, so many of its defects may have changed their form, and the name says only how they began.", "r²SCAN": 91.0, "PBEsol": 89.9, "LDA": 89.6}, {"member": "Cl on sites of Mo", "note": "In the relaxation up to 14 of a cell's atoms on sites moved by over 0.6 Å, so many of its defects may have changed their form, and the name says only how they began.", "r²SCAN": 88.8, "PBEsol": 86.6, "LDA": 86.2}, {"member": "F on sites of Mo", "note": "In the relaxation up to 11 of a cell's atoms on sites moved by over 0.6 Å, so many of its defects may have changed their form, and the name says only how they began.", "r²SCAN": 107.0, "PBEsol": 105.0, "LDA": 104.0}, {"member": "Mo on sites of Si", "PBEsol": 71.9, "LDA": 71.1}, {"member": "N between the sites", "PBEsol": 70.6, "LDA": 70.2}, {"member": "O between the sites", "note": "A relaxation stopped early, with forces of up to 0.54 eV/Å and pressures of up to 0.9 GPa."}, {"member": "Si on sites of Mo", "r²SCAN": 75.2, "PBEsol": 75.3, "LDA": 75.6}, {"member": "vacancies on sites of Mo", "r²SCAN": 105.0, "PBEsol": 104.0, "LDA": 103.0}, {"member": "vacancies on sites of Si", "note": "In r²SCAN, PBEsol and LDA a higher range of η moves the value by over 20%.", "r²SCAN": 45.4, "PBEsol": 45.0, "LDA": 44.7}]}]}